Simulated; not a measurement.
{"step": "WO2I2* → WO2I* + I*", "face": "tetragonal WSi₂(112)", "about": "Part of a network of reactions for the thermal atomic layer deposition of WSi2 on itself. The slab was cut from the crystal at rev-vdW-DF2's lattice (a = 3.226, c = 7.858 Å), and is 8.4 Å thick, with its lowest 57% of atoms held and Si outermost. In rev-vdW-DF2 it had the lowest surface energy of 19 endings of 9 low-index faces that aren't polar, each in its smallest cell, at chemical potentials midway between those of the film's equilibria with its two neighbouring solids. In rev-vdW-DF2's tests of this slab with Cl, CO and an adatom, a finer k-mesh than the energies' moved an energy of adsorption by up to 0.005 eV (0.3%), a wider cell (where the site was the same) by 0.04 eV (2.4%), and more held layers by 0.09 eV (5.5%), where the percentages are of those energies' mean size. Its outer atoms shift off their symmetric places, in patterns that lie within 0.02 eV a cell of one another. The film is taken to be this form of the crystal, though it may grow in another, or be amorphous.", "method": "Plane-wave PAW DFT in our DFT code. rev-vdW-DF2 made the structures and vibrations, from starts that learned potentials proposed, and r²SCAN+rVV10, optB88-vdW and RPBE are single points on those structures. optB88-vdW is close kin to rev-vdW-DF2, so their agreement shows little, and RPBE has no dispersion, so it binds large fragments too weakly. A star marks what is adsorbed. Each fragment is alone in its cell on a clean face, where a film that grows is crowded and rough. Energies are electronic, with no zero-point energy unless they say so. The slab is W24Si60, with its lowest 48 atoms held, in a cell of 1.24 nm² by 25 Å, with a dipole correction. Its k-mesh is 2×2 shifted for structures and 3×3 for energies, which are extrapolated from a Gaussian smearing of 0.2 eV. Each energy had a search for lower electronic states. rev-vdW-DF2's also tested for a magnet, and the other methods have spin only where it found one. Wavenumbers are with the slab held still, so by the reduced mass the stretch of a bond to one of its atoms is too low, by up to about half where that atom is much the lighter. Reactants and products are each at their lowest found, and apart, from runs that aren't among those timed here. Free molecules and solids were relaxed in rev-vdW-DF2 too, in cells and meshes of their own, and each method has one cutoff for them and the slab. Atoms count as bonded within 1.22 times the sum of their covalent radii plus 0.1 Å, and hollows of different stacking aren't told apart.", "search": "The learned potential PET-MAD began 18 scans and 40 guesses with the bonds half made, and refined the lowest, which it also tried at 24 other places. Another learned potential climbed from 32 copies of the lowest tops. DFT tried 2 of the lowest paths, and a lower one may exist. Moves between sites and conformers are taken to be faster than the step. One calculator jumped between all these structures, which is the likely cause of any warning on its trajectory's energy.", "known_errors": ["Against 15 barriers of small molecules on Ru, Rh, Ir and NiAl, derived from measurements (three are those of functionals that match molecular beams, one of them RPBE), the mean absolute error was 0.41 eV (46% of the mean size) in rev-vdW-DF2, 0.50 (55%) in r²SCAN+rVV10, 0.35 (39%) in optB88-vdW and 0.16 (18%) in RPBE. On average rev-vdW-DF2 put the 7 from the gas 0.56 eV (77%) too low, the 5 splittings on the surface 0.29 eV (31%) too low and the 3 recombinations 0.28 eV (22%) too high. In rev-vdW-DF2, 29 differences between them of over 0.2 eV (0.87 on average) were 58% off, and 86% had the right sign. So rev-vdW-DF2 missed our pass mark (0.2 eV and 25%, with differences under 50% off and 85% right in sign). RPBE met it. Trends between faces are barely tested. No measured case had a halogen, a precursor or a large ligand, or was on Mo or a silicide.", "In all 26 whole reactions that were checked against tabulated enthalpies (of metal halides, carbonyls and RuO₄), all four methods put the way from the gaseous precursor to the film too far uphill, by a mean 1.6 to 1.9 eV a molecule (47% to 57% of the mean size). Their spread doesn't show this error, and how it's shared among the steps is unknown.", "A random 162 steps were searched again on PET-MAD alone, about three times as hard and from another seed. In rev-vdW-DF2 its top was over 0.1 eV lower (about 14% of a typical barrier) in 24, and that much higher in 11. Only 10 of the lower ones were converged saddles that lead to the products, and those were at most 0.5 eV lower.", "As a test of the program alone, VASP made r²SCAN+rVV10 single points on the same structures for 1099 steps of smaller fragments without spin. Its barriers differed from our DFT code's by a mean 0.004 eV (0.6% of their mean size), and by at most 0.03."], "outcome": "The top is a saddle that was converged on DFT's forces, with a negative curvature along its mode. DFT relaxations from its two sides gave the structures before and after it. Those could stop at 0.05 eV/Å, so either may be a shelf and no true minimum. The saddle's mode hardly changes the reacting W–I distance, so it's mainly another motion, such as a turn, a slide or an approach to the slab.", "top_above_the_reactants_eV": {"rev-vdW-DF2": 0.14, "r²SCAN+rVV10": 0.0, "optB88-vdW": 0.27, "RPBE": 0.29, "range": "0.29 eV, 166% of their mean size (0.27 eV without RPBE)"}, "top_above_the_free_molecule_eV": {"rev-vdW-DF2": -3.01, "r²SCAN+rVV10": -3.48, "optB88-vdW": -2.94, "RPBE": -1.21, "range": "2.27 eV, 85% of their mean size (0.54 eV without RPBE)", "signs": "agree"}, "reaction_energy_eV": {"rev-vdW-DF2": -0.98, "r²SCAN+rVV10": -1.2, "optB88-vdW": -0.86, "RPBE": -1.21, "range": "0.35 eV, 33% of their mean size (0.34 eV without RPBE)", "signs": "agree"}, "rates": {"about": "By transition-state theory, at kT/h over the highest in free energy of the top and the two sides, with no tunnelling, diffusion or count of equivalent paths. Where two fragments meet, a constant is per site, and is to be multiplied by both coverages. The adsorbate's atoms vibrate harmonically on a rigid slab, with imaginary modes and those under 50 cm⁻¹ raised to that, which understates the entropy of what is loosely bound.", "°C": [200, 300, 400], "forward": {"rev-vdW-DF2_zero_point_change_to_the_top_eV": -0.01, "rev-vdW-DF2_prefactor_over_the_top_at_300_°C_per_s": "2.5e+12", "log10_rate_constant_per_s": {"rev-vdW-DF2": [11.1, 11.3, 11.5], "r²SCAN+rVV10": [12.6, 12.6, 12.5], "optB88-vdW": [9.7, 10.1, 10.5], "RPBE": [9.4, 9.9, 10.3], "range": [3.2, 2.7, 2.2], "range_without_RPBE": [2.9, 2.5, 2.0]}}, "backward": {"rev-vdW-DF2_zero_point_change_to_the_top_eV": -0.01, "rev-vdW-DF2_prefactor_over_the_top_at_300_°C_per_s": "2.4e+12", "log10_rate_constant_per_s": {"rev-vdW-DF2": [0.6, 2.7, 4.2], "r²SCAN+rVV10": [-0.3, 2.0, 3.5], "optB88-vdW": [0.5, 2.6, 4.1], "RPBE": [-3.5, -0.7, 1.3], "range": [4.1, 3.4, 2.9], "range_without_RPBE": [0.9, 0.7, 0.7]}}, "from_the_gas": {"about": "Of an ideal gas that is trapped at every collision, and then either leaves or takes this step, on 15 sites a nm².", "collisions_per_site_and_s_at_10_Pa": [3700.0, 3400.0, 3100.0], "log10_chance_per_collision": {"rev-vdW-DF2": [0.0, 0.0, 0.0], "r²SCAN+rVV10": [0.0, 0.0, 0.0], "optB88-vdW": [0.0, 0.0, 0.0], "RPBE": [0.0, 0.0, 0.0], "range": [0.0, 0.0, 0.0], "range_without_RPBE": [0.0, 0.0, 0.0]}}}, "in_rev-vdW-DF2": {"apart": {"WO2I2*": "W to 4 Si and 1 W; I to 1 Si; O to 1 Si (×2)", "WO2I*": "W to 5 Si and 2 W; O to 1 Si (×2)", "I*": "I to 1 Si"}, "along_the_path": {"before": {"eV_against_the_top_on_the_structures_mesh": -0.02, "parting_W1–I2_Å": 2.97, "bonded": "W to 5 Si and 2 W; I to 1 Si (×2); O to 1 Si and 1 W (×2)"}, "top": {"eV_against_the_top_on_the_structures_mesh": 0.0, "parting_W1–I2_Å": 3.01, "bonded": "W to 5 Si and 2 W; I to 1 Si (×2); O to 1 Si and 1 W; O to 1 Si"}, "after": {"eV_against_the_top_on_the_structures_mesh": -0.62, "parting_W1–I2_Å": 4.17, "bonded": "W to 5 Si and 2 W; I to 1 Si; O to 1 Si and 1 W; O to 1 Si"}}, "at_the_top": {"bonds_to_the_slab_Å": {"W1–Si(s)": [2.47, 2.52, 2.57, 2.59, 2.84], "W1–W(s)": [3.07, 3.09], "I2–Si(s)": [2.6], "I3–Si(s)": [2.97], "O4–Si(s)": [1.7], "O4–W(s)": [2.11], "O5–Si(s)": [1.66]}, "own_bonds_Å": {"W1–I2": 3.01, "W1–I3": 2.83, "W1–O4": 2.2, "W1–O5": 2.12}, "bader_charge_e": -2.67, "bader_charges_e": {"W1": 0.78, "I2": -0.36, "I3": -0.33, "O4": -1.37, "O5": -1.38}, "work_function_eV": {"clean": 4.63, "with_it": 4.81}, "d_band_centre_of_the_bonded_atoms_when_clean_eV": -0.31, "largest_move_of_a_slab_atom_Å": 0.71, "wavenumbers_cm-1": "74i 38 45 51 66 105 116 124 168 178 356 402 434 599 647", "structure_Å": "W1 0.00 0.00 0.63; I2 -1.96 -0.69 2.81; I3 1.42 1.56 2.52; O4 -1.52 1.58 0.69; O5 1.40 -1.51 1.12; Si(s) -0.06 -0.05 -1.84; W(s) -0.80 2.40 -1.12; W(s) 2.38 -0.79 -1.17; Si(s) -1.54 -1.71 -0.55; Si(s) 1.65 1.58 -0.44; Si(s) -2.55 0.25 0.45; Si(s) 0.91 -2.61 -0.03"}}, "notes": ["No barrier was sought between the gas and its adsorbed state."], "doubts": ["Some of these results are doubtful; see the notes after them."], "notes_on_the_results": {"doubts": ["WO2I2* moves an atom of the slab by 1.31 Å, so it doesn't simply lie on the face as that was cut."]}, "run_times": ["a search for a fragment's poses with the learned potential PET-MAD (89 atoms): 652 s on 16 vCPUs (AMD EPYC).", "a search for a step's saddles with the learned potential PET-MAD (89 atoms): 1,782 s on 16 vCPUs (AMD EPYC).", "rev-vdW-DF2 search for a saddle and its ends in our DFT code, with the learned potential PET-MAD choosing the steps, 2 runs (89 atoms): 533 to 1,582 s each on 16 vCPUs (AMD EPYC, Intel Xeon).", "rev-vdW-DF2 relaxation of a slab in our DFT code (84 atoms): 26 s on 16 vCPUs (AMD EPYC).", "rev-vdW-DF2 single point on a slab in our DFT code, with a search for lower electronic states, 3 runs (84 to 89 atoms): 16 to 183 s each on 16 vCPUs (AMD EPYC).", "r²SCAN+rVV10 single point on a slab in our DFT code, with a search for lower electronic states, 2 runs (84 to 89 atoms): 82 to 100 s each on 16 vCPUs (AMD EPYC).", "optB88-vdW single point on a slab in our DFT code, with a search for lower electronic states, 2 runs (84 to 89 atoms): 29 to 44 s each on 16 vCPUs (AMD EPYC).", "RPBE single point on a slab in our DFT code, with a search for lower electronic states, 2 runs (84 to 89 atoms): 19 to 56 s each on 16 vCPUs (AMD EPYC, Intel Xeon).", "searches for saddles and their ends with a learned potential, and not DFT (89 atoms): 27 s on one shared H100.", "rev-vdW-DF2 force constants of an adsorbate by finite differences in our DFT code (89 atoms): 519 s on 16 vCPUs (AMD EPYC)."]}